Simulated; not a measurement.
{"formula": "SrSn3Se4", "space_group": "Pm", "property": "surface energy and band edges", "of": {"face": "(1 1 0)", "terminations": ["2 Se, with 2 Sn at 0.31 Å beneath it as cut", "Se, with SrSnSe at 0.23 Å beneath it as cut"]}, "method": {"name": "r²SCAN+rVV10 on a slab", "program": "dft"}, "notes": ["The slab's two sides differ, so its energy and stress are their means, and any pair of numbers is in the order of the terminations.", "The slab is bare and stoichiometric. A learned potential (PET-OMat) chose its cut.", "The values leave out spin–orbit coupling."], "caution": "Some of these results are doubtful; see the notes after them.", "structure": {"cell": {"a": 4.446, "b": 4.222, "c": 11.818, "beta": 91.96}, "sites": [["Sr", "1a", 0, 0, 0], ["Sn", "1a", 0.2247, 0, 0.5064], ["Sn", "1b", 0.5238, 0.5, 0.7308], ["Sn", "1b", 0.7349, 0.5, 0.2398], ["Se", "1a", 0.3324, 0, 0.2499], ["Se", "1a", 0.9318, 0, 0.7358], ["Se", "1b", 0.4928, 0.5, 0.9598], ["Se", "1b", 0.8277, 0.5, 0.4642]], "relaxed_in": "r²SCAN+rVV10", "starting_structure": "a calculated one from the Open Quantum Materials Database", "slab": {"atoms": 48, "thickness_A": 18.4, "surface_cell": {"a": 6.13, "b": 11.82, "gamma": 91.4}}}, "values": {"mean_surface_energy_J_per_m2": null, "ionisation_energy_eV": null, "electron_affinity_eV": null}, "ground_state": {"method": "r²SCAN+rVV10", "program": "dft", "energy_above_hull_meV_per_atom": 31, "magnetic_order": "none"}, "notes_on_the_results": {"notes": ["As cut, the slab has an electric field inside, from a polar cut or from charge that passes between its sides, and it wasn't relaxed. Another termination of this face needn't have one. Such a field tilts a slab's levels, and makes its energy depend on its thickness. So its figures are unreliable, and none is given as a value.", "The cut breaks 4.1 Sn–Se (2.77 to 2.79 Å) and 2.8 Sr–Se (3.09 to 3.11 Å) bonds per nm², besides 4.1 Sn–Se (3.38 to 3.46 Å) and 1.4 Sn–Sn (3.61 Å) contacts, for the two new faces together.", "The remaining notes are on the crystal's structure and ground state.", "At its size, the gap in r²SCAN+rVV10 is typically 20 to 40% too narrow, by our tests, and can be under half the real one."], "on_the_method": {"known_error": "None applies, since it gives no value."}}, "run_times": {"this_property": ["The learned potential PET-OMat, first guess at the structure, which DFT may not use (8 atoms): 9 s on 4 vCPUs (Intel Xeon).", "The learned potential PET-OMat, screening and relaxations of candidate slabs, 4 runs (at most 128 atoms): from 49 s (1 face) to 2.4 min (13 faces) on 16 vCPUs (AMD EPYC), summing to 6.2 min.", "r²SCAN+rVV10 single point, 3 runs (cell with vacuum): from 19 s (16 atoms, 49 k-points) to 86 s (48 atoms, 15 k-points) on 16 vCPUs (AMD EPYC), summing to 2.1 min.", "r²SCAN+rVV10 single point, 9 runs: from 23 s (8 atoms, 147 k-points) to 3.9 min (8 atoms, 990 k-points) on 4 vCPUs, summing to 15 min.", "r²SCAN+rVV10 single point, 5 runs (48 atoms, cell with vacuum): from 5 s (15 k-points) to 9 s (45 k-points) on one H100 GPU, summing to 33 s.", "r²SCAN+rVV10 single point, 2 runs (48 atoms, cell with vacuum): 91 s (15 k-points) and 2.6 min (45 k-points) on 16 vCPUs (AMD EPYC).", "r²SCAN+rVV10 single point with band energies (8 atoms, 96 k-points, bands at 1 k-point): 19 s on 4 vCPUs (AMD EPYC).", "HSE06 single point with band energies (8 atoms, 72 k-points, bands at 4 k-points): 63 s on 16 vCPUs (AMD EPYC).", "r²SCAN+rVV10 single point with band energies (8 atoms, 72 k-points, bands at 1 k-point): 13 s on 4 vCPUs (AMD EPYC).", "Together these used 4.7 vCPU-hours and 33 s of an H100.", "These runs were for 7 cuts of its faces together."]}}